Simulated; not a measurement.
{"formula": "AlAs", "space_group": "P6_3mc", "property": "point defect", "of": {"defect": "N on As's site"}, "method": {"name": "HSE06 supercell at one k-point, with the atoms held where r²SCAN left them after a search in PBEsol, and corrected for its size", "program": "VASP 6.6.1, with our DFT code for the band gap and the permittivities, and pydefect 0.10.1 for the correction"}, "notes": ["Charges from +2 to −2 were calculated, in a supercell of 48 atoms whose images lie 10.4 Å apart. There, at one mean-value k-point, away from Γ, VASP relaxed 18 defect structures with PBEsol, and then, with r²SCAN, the best at each charge that the defect held. A relaxation stops, often at its first step in the second functional, once it is predicted to gain under 4 meV more in the first or 8 meV in the second, and that gain is counted. One that runs out of steps may have up to 50 meV left. The size correction (after Kumagai and Oba) uses a static permittivity of 10.0 to 10.7 by axis.", "An electron that might trap itself beside it wasn't sought. Only the nearest neighbours are listed, so longer bonds may be left out.", "The remaining notes are on the crystal's structure and ground state.", "The gap in r²SCAN is typically 20 to 30% too narrow, by our tests."], "caution": "Some of these results are doubtful; see the notes after them.", "structure": {"cell": {"a": 4.007, "c": 6.586}, "sites": [["Al", "2b", "1/3", "2/3", 0], ["As", "2b", "1/3", "2/3", 0.3744]], "relaxed_in": "r²SCAN", "starting_structure": "a calculated one from the Alexandria database"}, "values": {"host_band_gap_eV": 2.39, "stable_charges": [0, -1], "transition_levels": [{"charges": "0/-1", "above_valence_band_eV": 2.35, "below_conduction_band_eV": 0.04}]}, "ground_state": {"method": "r²SCAN", "program": "our DFT code", "energy_above_hull_meV_per_atom": 6, "magnetic_order": "none"}, "notes_on_the_results": {"notes": ["VASP then ran HSE06 on three of the defect's structures and on the perfect cell, with the atoms held. Those are the states that were stable in r²SCAN or might become so, and the hybrid hasn't tested any other charge. The valence-band top is the perfect cell's highest level, moved by r²SCAN's step from its k-point to the true top, and the gap of 2.4 eV is HSE06's by our DFT code.", "As the Fermi level rises through the gap, the defect's charge goes from 0 to −1. (0/−1) lies 2.35 eV above the valence-band top and 0.04 eV below the conduction-band bottom. No positive state was found to be stable in the gap.", "Counting from the valence-band top, the study from r²SCAN's energies, in the same gap, has (0/−1) at 2.35 eV.", "At a charge of 0, it has 4 Al at 2.02 Å, where As had 4 Al at 2.46 Å. At a charge of −1, with one unpaired electron and 46% of the atoms' spin on one N and four Al, it has 4 Al at 2.00 Å, where As had 4 Al at 2.46 Å.", "The level (0/−1) lies so near the conduction-band bottom that the charge −1 may not be stable.", "The remaining notes are on the crystal's structure and ground state.", "The crystal lies 6 meV per atom above another structure of this formula, a measured one (COD 1540257) in space group F-43m."], "on_the_method": {"known_error": "This sort of defect wasn't checked systematically, but donors' levels deeper than 0.1 eV were 0.3 eV from measured ones on average, and anion vacancies' 0.5 eV."}}, "run_times": {"this_property": ["Our DFT code, r²SCAN single point (4 atoms, 144 k-points): 5 s on 4 vCPUs (Intel Xeon).", "Our DFT code, HSE06 single point with band energies (4 atoms, 144 k-points, bands at 1 k-point): 11 s on 16 vCPUs (Intel Xeon).", "Our DFT code, r²SCAN single point with band energies (4 atoms, 245 k-points, bands at 4 k-points): 6 s on 4 vCPUs (Intel Xeon).", "Our DFT code, r²SCAN DFPT Γ-point phonons, permittivity and Born charges with their ground state (4 atoms, 196 k-points, 600-point k-mesh for the density and further k-points of its own for the field's response): 38 s on 4 vCPUs (AMD EPYC).", "pydefect, finite-size charge corrections, 19 runs: 2 to 4 s each on 4 vCPUs, summing to 55 s.", "Its runs, timed or not, include those on the perfect crystal, and the semilocal search for the defect's structures."]}}